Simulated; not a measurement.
{"material": "GaN with Li on 12.5% of the cation sites and Si on 25% of the cation sites, stress-free", "series": ["GaN with 6 Li on cation sites and 12 X on cation sites, in a cell of 48 formula units, stress-free: the element X changes", "GaN with n Li on cation sites and 2n Si on cation sites, in a cell of 48 formula units, stress-free: the number n changes"], "method": "Plane-wave PAW DFT in our DFT code, with static nuclei, in a neutral periodic cell of 48 formula units, Ga30Si12Li6N48. Structures were searched with the learned potential PET-MAD, which also proposed the steps, and relaxed on r²SCAN+rVV10's forces at the k-point (¼, ¼, ¼). Values in r²SCAN, PBEsol and LDA are each relaxed again in that functional, on its own lattice, and HSE06's are single points on the r²SCAN+rVV10 structures. Energies, gaps and charges are taken on four k-points that include Γ, after a search for lower electronic states, which also tries spin in the main method, and in the others if the gap is narrow. A gap is between the last filled and the first empty level there, a defect's included. The smooth cutoff is centred at 570 eV, or 510 eV in HSE06. The cell's size and c/a are free, and it keeps its hexagonal shape. The cations are in one fixed quasi-random arrangement. Coordinations are Hoppe's effective ones, with their weighted bond lengths. The dopants' and vacancies' sites aren't searched again in the reversed state, so it can differ in energy. Uniform reversal is a climbing elastic band on which the columns of atoms along c are held in step. The atoms are otherwise free. A barrier is its top over the starting state. That top wasn't tested for a second unstable direction, so a lower way may lie beside it. The polarisation is half the charge that a reversal moves along c, by Berry phases. Those phases, and the images' and the reversed state's energies, are at (¼, ¼, ¼). The steepest slope is the field along c at which the band's own path would run downhill throughout. Nothing is relaxed in a field, so it only estimates the intrinsic coercive field. Real films switch by nuclei and moving walls, at lower fields. The free path holds no atoms, and its barrier depends on the cell's size. It was searched with PET-MAD, on which its way between the saddles rests. The other methods have only the saddle that is highest in the main one.", "known_errors": ["The checks against measurements give mean differences, for r²SCAN+rVV10 unless another method is named. Our marks were set beforehand. A value's is in brackets, and changes between compositions or stresses have to be within 50% of their size, with 80% going the right way.", "The polarisation, against the remanent one of AlScN, AlBN, AlYN, AlGdN, GaScN and ZnMgO films: 7% off on 15 values (mark 10%); the changes are 37% off; 6 of 6 go the right way. This met our marks.", "The steepest slope of a uniform reversal's energy against its polarisation, in stress-free cells, against alloy films' coercive fields: 4.0 times as large on 9 values (mark 50%). This missed our marks. In clamped AlScN it's 6 times. Films switch by nuclei and moving walls.", "That slope's relative changes, against those of coercive fields: the changes are 39% off; 12 of 14 go the right way. This met our marks.", "Barriers have no measured values. Other dopants weren't checked, nor the effects of vacancies.", "VASP's r²SCAN+rVV10 differs by 1% on 6 barriers (of 228 meV per formula unit on average).", "In undoped crystals, on 24 barriers (of 409 meV per formula unit on average), the differences from the RPA are 3% for r²SCAN+rVV10, 4% for r²SCAN, 8% for PBEsol, 4% for LDA and 2% for HSE06.", "The free path is searched twice, the second time harder, and the lower sound one is kept. ", "Our DFT code warns that the Berry phases' mesh is coarse, but 2×2×4 k-points changed 7 polarisations by 0.2% at most.", "Another quasi-random arrangement of the dopants changed 12 uniform barriers by 4% on average, and 19 meV per formula unit at most."], "starting_state": {"r²SCAN+rVV10": {"a_A": 3.115, "c_A": 5.069, "c_over_a": 1.627, "mean_u": 0.3768, "least_and_most_buckling_of_a_column_A": [0.5, 0.81], "volume_per_cation_site_A3": 21.29, "by_element": {"Ga": {"coordination": 3.8, "bond_A": 1.927, "bader_charge_e": 1.67}, "Li": {"coordination": 3.9, "bond_A": 1.981, "bader_charge_e": 0.87}, "Si": {"coordination": 3.8, "bond_A": 1.769, "bader_charge_e": 3.14}, "N": {"coordination": 3.6, "bond_A": 1.876, "bader_charge_e": -1.94}}}, "gap_eV": {"r²SCAN+rVV10": 1.8, "HSE06": 2.7}}, "uniform_reversal": {"by the layered hexagonal structure": {"motion": "Each buckled layer flattens, and buckles the other way.", "barrier_meV_per_formula_unit": {"r²SCAN+rVV10": 414.3, "r²SCAN": 419.9, "PBEsol": 378.4, "LDA": 390.2, "HSE06": 410.7}, "polarisation_uC_per_cm2": {"r²SCAN+rVV10": 140.2, "r²SCAN": 139.5, "PBEsol": 139.6, "LDA": 142.2}, "steepest_slope_as_a_field_there_and_back_MV_per_cm": {"r²SCAN+rVV10": [45.0, 51.2], "r²SCAN": [45.7, 52.6], "PBEsol": [40.8, 46.7], "LDA": [41.6, 47.2]}, "reversed_state's_energy_meV_per_formula_unit": {"r²SCAN+rVV10": 0.4, "r²SCAN": 0.9, "PBEsol": 0.7, "LDA": 0.0}, "r²SCAN+rVV10": {"anions'_mean_travel_against_the_cations_A": 1.25, "effective_charge_of_an_anion_over_that_travel_e": -2.98, "images": {"charge_switched_uC_per_cm2": [0.0, 4.8, 12.9, 26.9, 52.9, 94.5, 144.4, 191.7, 231.5, 255.9, 268.0, 275.4, 280.3], "energy_meV_per_formula_unit": [0.0, 15.1, 57.6, 140.2, 249.9, 363.4, 414.9, 367.2, 254.4, 141.6, 59.1, 15.5, 0.4], "largest_force_left_eV_per_A": 0.04}}, "top": {"r²SCAN+rVV10": {"a_A": 3.289, "c_A": 4.437, "c_over_a": 1.349, "mean_u": 0.5032, "least_and_most_buckling_of_a_column_A": [-0.02, 0.0], "volume_per_cation_site_A3": 20.78, "by_element": {"Ga": {"coordination": 3.9, "bond_A": 1.95, "bader_charge_e": 1.71}, "Li": {"coordination": 4.2, "bond_A": 2.063, "bader_charge_e": 0.88}, "Si": {"coordination": 3.9, "bond_A": 1.791, "bader_charge_e": 3.13}, "N": {"coordination": 3.6, "bond_A": 1.898, "bader_charge_e": -1.96}}}, "gap_eV": {"r²SCAN+rVV10": 1.96, "HSE06": 2.84}}}}, "lowest_free_path_found": {"search": "PET-MAD relaxed 10 paths, towards 1 reversed state. The one that was kept, by its r²SCAN+rVV10 top, began as the route by the layered hexagonal structure, taken by single columns. It has 19 high summits in PET-MAD, of which r²SCAN+rVV10 refined 1.", "barrier_meV_per_formula_unit": {"r²SCAN+rVV10": 100.1, "r²SCAN": 95.0, "HSE06": 92.6}, "r²SCAN+rVV10": {"barrier_eV_per_cell": 4.8, "barrier_over_the_lowest_uniform_one": 0.24, "columns_at_the_top": {"under a fifth of the way": 7, "on their way": 1, "over four fifths of the way": 16}}, "top": {"r²SCAN+rVV10": {"a_A": 3.123, "c_A": 5.157, "c_over_a": 1.651, "mean_u": 0.545, "least_and_most_buckling_of_a_column_A": [-0.81, 0.84], "volume_per_cation_site_A3": 21.78, "by_element": {"Ga": {"coordination": 3.8, "bond_A": 1.926, "bader_charge_e": 1.67}, "Li": {"coordination": 3.8, "bond_A": 1.971, "bader_charge_e": 0.87}, "Si": {"coordination": 3.8, "bond_A": 1.763, "bader_charge_e": 3.15}, "N": {"coordination": 3.6, "bond_A": 1.871, "bader_charge_e": -1.94}}}, "gap_eV": {"r²SCAN+rVV10": 1.45, "HSE06": 2.35}}}, "changes": {"from": "GaN, stress-free", "the barrier to uniform reversal by the layered hexagonal structure, in meV per formula unit": {"r²SCAN+rVV10": -75.9, "r²SCAN": -75.5, "PBEsol": -89.7, "LDA": -96.8, "HSE06": -79.0, "methods_agree_on_the_sign": "yes"}, "the barrier on the lowest free path found, in meV per formula unit": {"r²SCAN+rVV10": -26.1, "r²SCAN": -25.0, "HSE06": -23.8, "methods_agree_on_the_sign": "yes among these, but there is no value in PBEsol and LDA"}, "the polarisation that reverses by the layered hexagonal structure, in μC/cm²": {"r²SCAN+rVV10": 6.0, "r²SCAN": 6.0, "PBEsol": 5.9, "LDA": 5.6, "methods_agree_on_the_sign": "yes"}}, "r²SCAN+rVV10_structure_at_the_top_by_the_layered_hexagonal_structure": {"cell_A": [[9.866, 0.0, 0.0], [0.0, 11.393, 0.0], [0.0, 0.0, 8.875]], "fractional_positions": {"Ga": "0.0117 0.9948 0.9853; 0.1662 0.2439 0.9616; 0.0078 0.0012 0.4532; 0.1650 0.2537 0.4737; 0.0004 0.1627 0.7240; 0.1665 0.4177 0.7345; 0.0040 0.6704 0.2178; 0.1789 0.9104 0.2325; 0.0040 0.5068 0.4689; 0.9945 0.6715 0.7208; 0.1639 0.9047 0.7067; 0.3283 0.1656 0.2153; 0.4925 0.4096 0.2048; 0.4935 0.2461 0.4813; 0.3307 0.5153 0.9681; 0.5027 0.7604 0.9794; 0.4932 0.9258 0.2485; 0.5110 0.9152 0.6924; 0.8386 0.2453 0.9805; 0.6652 0.1715 0.2168; 0.6733 0.0092 0.4660; 0.8429 0.2499 0.4552; 0.6725 0.1699 0.7183; 0.8264 0.4165 0.7169; 0.6663 0.5041 0.9853; 0.8353 0.9158 0.2173; 0.6612 0.4923 0.4496; 0.8223 0.7427 0.4418; 0.6605 0.6658 0.7093; 0.8362 0.9101 0.7219", "Li": "0.0062 0.1668 0.2127; 0.1830 0.7422 0.4668; 0.3312 0.1784 0.7193; 0.3331 0.6690 0.2265; 0.3334 0.6656 0.7081; 0.6543 0.6668 0.2264", "Si": "0.1689 0.4145 0.2009; 0.9883 0.5042 0.9734; 0.2000 0.7660 0.9689; 0.3453 0.0056 0.9258; 0.4992 0.2425 0.9529; 0.3325 0.0169 0.5089; 0.4976 0.4142 0.7335; 0.3336 0.4963 0.4678; 0.4948 0.7180 0.4610; 0.6635 0.9980 0.9709; 0.8335 0.4117 0.2165; 0.8185 0.7424 0.9945", "N": "0.0070 0.9900 0.2146; 0.1733 0.2645 0.2030; 0.0034 0.1665 0.4822; 0.1752 0.4233 0.4554; 0.0009 0.9925 0.7281; 0.1606 0.2563 0.7349; 0.9992 0.1590 0.9593; 0.1517 0.4368 0.9837; 0.0007 0.4851 0.2078; 0.1591 0.7529 0.1626; 0.9968 0.6705 0.4619; 0.1879 0.9282 0.4787; 0.9938 0.5001 0.7378; 0.1533 0.7474 0.7764; 0.9574 0.6496 0.9799; 0.2018 0.9239 0.9628; 0.3317 0.0049 0.2192; 0.4969 0.2466 0.1969; 0.3276 0.1666 0.4717; 0.4869 0.4131 0.4843; 0.3365 0.9986 0.7185; 0.5100 0.2612 0.7405; 0.3498 0.1570 0.9640; 0.4957 0.4050 0.9573; 0.3241 0.4871 0.2181; 0.4991 0.7670 0.2783; 0.3451 0.6408 0.4696; 0.4930 0.9645 0.4790; 0.3426 0.4841 0.7214; 0.5032 0.7559 0.6667; 0.3453 0.6795 0.9675; 0.5000 0.9282 0.9646; 0.6672 0.0043 0.1909; 0.8296 0.2595 0.2140; 0.6690 0.1751 0.4699; 0.8377 0.4182 0.4451; 0.6726 0.0030 0.7495; 0.8341 0.2543 0.7250; 0.6566 0.1612 0.9675; 0.8402 0.4186 0.9913; 0.6716 0.4821 0.2128; 0.8300 0.7486 0.2047; 0.6605 0.6533 0.4748; 0.8301 0.9158 0.4662; 0.6532 0.4918 0.7266; 0.8265 0.7461 0.7356; 0.6611 0.6730 0.9651; 0.8166 0.9037 0.9740"}}, "notes_on_the_results": {"doubts": ["In PBEsol and LDA no saddle was found near the free path's top, so it has no value there."]}, "run_times": ["one route's r²SCAN+rVV10 relaxations and elastic bands in our DFT code, with starts and steps from PET-MAD (96 atoms): 953 s on 8 vCPUs (AMD EPYC 9755).", "a search for paths with PET-MAD, and its r²SCAN+rVV10 saddles in our DFT code, 2 runs (96 atoms): 3,197 to 4,965 s each on 16 vCPUs (Intel Xeon 6975P-C, Intel Xeon Platinum 8488C).", "r²SCAN+rVV10 single points in our DFT code, with a search for lower electronic states and Bader charges (96 atoms): 618 s on 8 vCPUs (AMD EPYC 9755).", "the phases, bands and saddle relaxed again in r²SCAN, in our DFT code, with steps from PET-MAD (96 atoms): 652 s on 8 vCPUs (AMD EPYC 9755).", "r²SCAN single points in our DFT code, with a search for lower electronic states (96 atoms): 159 s on 8 vCPUs (AMD EPYC 9755).", "the phases, bands and saddle relaxed again in PBEsol, in our DFT code, with steps from PET-MAD (96 atoms): 581 s on 8 vCPUs (AMD EPYC 9755).", "PBEsol single points in our DFT code, with a search for lower electronic states (96 atoms): 99 s on 8 vCPUs (AMD EPYC 9755).", "the phases, bands and saddle relaxed again in LDA, in our DFT code, with steps from PET-MAD (96 atoms): 537 s on 8 vCPUs (AMD EPYC 9755).", "LDA single points in our DFT code, with a search for lower electronic states (96 atoms): 66 s on 8 vCPUs (AMD EPYC 9755).", "HSE06 single points in our DFT code, with a search for lower electronic states (96 atoms): 51 s on one H100.", "r²SCAN+rVV10 single points in our DFT code, with a search for lower electronic states and Berry phases (96 atoms): 194 s on 8 vCPUs (AMD EPYC 9755).", "r²SCAN single points in our DFT code, with a search for lower electronic states and Berry phases (96 atoms): 212 s on 8 vCPUs (AMD EPYC 9755).", "PBEsol single points in our DFT code, with a search for lower electronic states and Berry phases (96 atoms): 133 s on 8 vCPUs (AMD EPYC 9755).", "LDA single points in our DFT code, with a search for lower electronic states and Berry phases (96 atoms): 162 s on 8 vCPUs (AMD EPYC 9755)."]}